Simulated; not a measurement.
{"material": "amorphous HfO₂ on InAlAs₂", "family": "amorphous insulators on silicon, germanium and other cubic channels", "design": {"channel": "InAlAs2", "host": "Hf", "guest": null, "share": 0.5, "nitrogen": 0}, "what": "one periodic stack of amorphous HfO₂ and InAlAs₂(001), with two interfaces", "formula": "Al24Hf46In24As40O104", "method": "A stack is periodic, with two abrupt interfaces on InAlAs₂(001), and has no native oxide, interlayer, hydrogen or fixed charge. Both of the channel's faces end in Al and In. The insulator has just enough extra anions to take the electrons of the faces' cut bonds. The channel is an unstrained, ordered cell of eight atoms, and not a random alloy. The insulator was melted and quenched between the faces by the learned potential PET-MAD, with every mass set to 25 u, under restraints that keep the channel whole, its back bonds free of anions, the anions apart and the film unpolarised. Then r²SCAN relaxed it for up to about eight steps at one k-point, with the channel's inner planes held, and lined up the two sides by the potentials at their atoms. The insulator's edges are medians over 6 cells of the glass alone, which PET-MAD quenched and r²SCAN relaxed. They are from PBE0 with 1/ε∞ of exact exchange, in one snapshot of PET-MAD's zero-point and 300 K vibrations. The channel's edges are HSE06's at r²SCAN's lattice, with the valence edge raised as spin–orbit coupling raises r²SCAN's. The code is our DFT code, but for the channel's lattice and spin–orbit shift and the glass's ε∞, which are VASP's.", "check_against_measurements": {"summary": "This method failed its check, against internal photoemission from one group on 12 channels and photoemission from seven groups on silicon. Between channels, a change in the insulator's conduction edge over the channel's valence edge was 0.68 eV off (root mean square), where 0.5 was allowed and predicting no change gives 0.70. A change of insulator was 0.69 eV off for electrons, against 0.64, and 0.87 for holes, against 0.92. Without silica, both were about twice as far off as predicting no change. Against internal photoemission, the conduction edges of insulators other than silica lay 0.5 eV too low on silicon, on average, and 0.5 eV too high on germanium. Barriers for holes were 0.7 eV too high on average, and Al₂O₃'s and HfO₂'s on silicon 0.9 to 2.3 eV too high. Nine of the alloy channels weren't compared, SiGe among them. The channel's gap, which the barrier for electrons subtracts, is unchecked, as are the density, the permittivity and the bonds.", "properties": {}}, "caveats": ["The potential feels no long-range field, and it sets where the ions near the interface end up, and so the interface's dipole. Melting eight pairs again in r²SCAN moved their mean barriers by up to 0.7 eV, and the standard errors leave that out.", "A stack has a gap if r²SCAN gives it over 0.3 eV at its one k-point. The others are averaged in, and the mean is unsound if they are the majority.", "By our own rule, a cell is partly crystallised if its cations' strongest Bragg peak is over half a perfect crystal's. Glassy ones have 0.15 to 0.4 of it, and some lie between.", "The hybrid's gaps of these glasses can miss those of real films by about 2 eV either way. Silica's is 9.9 eV against a measured 8.9 (Afanas'ev and Stesmans, 2000)."], "this_stack": {"electron_barrier_ev": 2.032, "hole_barrier_ev": 2.837, "r2scan_gap_at_one_k_point_ev": 1.921}, "mean_of_all_stacks": {"electron_barrier_ev": 1.93, "hole_barrier_ev": 2.941, "percent_with_a_gap": 100.0}, "partly_crystallised": false, "strongest_bragg_peak_of_the_cations": 0.227, "mean_atom_of_the_channel_faces": {"bonds_to_insulator_anions": 2.125, "bonds_to_insulator_cations": 0.062, "bonds_along_the_face": 0.0, "share_with_under_four_bonds": 0.0}, "largest_force_left_ev_angstrom": 0.047, "quench_ps": 14.1, "structure_from_learned_potential": {"lattice_angstrom": [[11.771, 0.0, 0.0], [0.0, 11.771, 0.0], [0.0, 0.0, 30.869]], "sites_fractional": [["Al", 0.991, 0.9591, 0.4789], ["In", 0.2724, 0.2444, 0.4777], ["Al", 0.001, 0.4861, 0.4753], ["In", 0.2065, 0.7067, 0.4886], ["Al", 0.4709, 0.9897, 0.4851], ["In", 0.7912, 0.2726, 0.4617], ["Al", 0.4785, 0.4711, 0.4837], ["In", 0.7649, 0.7469, 0.4795], ["As", 0.1226, 0.3611, 0.4306], ["As", 0.3926, 0.1177, 0.4273], ["As", 0.1179, 0.8555, 0.4295], ["As", 0.3768, 0.6177, 0.4391], ["As", 0.6135, 0.376, 0.4308], ["As", 0.9008, 0.1065, 0.4273], ["As", 0.6061, 0.8656, 0.4373], ["As", 0.8903, 0.6202, 0.4284], ["Al", 0.0049, 0.2451, 0.3812], ["In", 0.2469, 0.9953, 0.3829], ["Al", 0.9984, 0.7471, 0.3805], ["In", 0.2492, 0.4984, 0.3835], ["Al", 0.5012, 0.2486, 0.3814], ["In", 0.7408, 0.9913, 0.3843], ["Al", 0.4963, 0.7461, 0.3857], ["In", 0.7491, 0.5024, 0.3814], ["As", 0.1142, 0.125, 0.3337], ["As", 0.3858, 0.375, 0.3337], ["As", 0.1142, 0.625, 0.3337], ["As", 0.3858, 0.875, 0.3337], ["As", 0.6142, 0.125, 0.3337], ["As", 0.8858, 0.375, 0.3337], ["As", 0.6142, 0.625, 0.3337], ["As", 0.8858, 0.875, 0.3337], ["Al", 0.0, 0.0, 0.286], ["In", 0.25, 0.25, 0.286], ["Al", 0.0, 0.5, 0.286], ["In", 0.25, 0.75, 0.286], ["Al", 0.5, 0.0, 0.286], ["In", 0.75, 0.25, 0.286], ["Al", 0.5, 0.5, 0.286], ["In", 0.75, 0.75, 0.286], ["As", 0.1142, 0.375, 0.2383], ["As", 0.3858, 0.125, 0.2383], ["As", 0.1142, 0.875, 0.2383], ["As", 0.3858, 0.625, 0.2383], ["As", 0.6142, 0.375, 0.2383], ["As", 0.8858, 0.125, 0.2383], ["As", 0.6142, 0.875, 0.2383], ["As", 0.8858, 0.625, 0.2383], ["Al", 0.0, 0.25, 0.1907], ["In", 0.25, 0.0, 0.1907], ["Al", 0.0, 0.75, 0.1907], ["In", 0.25, 0.5, 0.1907], ["Al", 0.5, 0.25, 0.1907], ["In", 0.75, 0.0, 0.1907], ["Al", 0.5, 0.75, 0.1907], ["In", 0.75, 0.5, 0.1907], ["As", 0.1142, 0.125, 0.143], ["As", 0.3858, 0.375, 0.143], ["As", 0.1142, 0.625, 0.143], ["As", 0.3858, 0.875, 0.143], ["As", 0.6142, 0.125, 0.143], ["As", 0.8858, 0.375, 0.143], ["As", 0.6142, 0.625, 0.143], ["As", 0.8858, 0.875, 0.143], ["Al", 0.9956, 0.0098, 0.0967], ["In", 0.2495, 0.2499, 0.0948], ["Al", 0.9929, 0.5036, 0.0935], ["In", 0.2497, 0.748, 0.0955], ["Al", 0.4963, 0.0042, 0.0962], ["In", 0.7472, 0.258, 0.0934], ["Al", 0.4951, 0.5046, 0.0943], ["In", 0.748, 0.7498, 0.0937], ["As", 0.1152, 0.3813, 0.0478], ["As", 0.384, 0.1231, 0.0463], ["As", 0.1129, 0.882, 0.0537], ["As", 0.379, 0.6263, 0.0449], ["As", 0.6115, 0.3892, 0.0443], ["As", 0.8984, 0.1456, 0.0478], ["As", 0.609, 0.8831, 0.0496], ["As", 0.8742, 0.6201, 0.0411], ["Al", 0.0493, 0.2393, 0.9959], ["In", 0.2477, 0.9904, 0.0006], ["Al", 0.9666, 0.7905, 0.0105], ["In", 0.2454, 0.4965, 0.9955], ["Al", 0.472, 0.2761, 0.0032], ["In", 0.7505, 0.0172, 0.0112], ["Al", 0.4929, 0.7618, 0.0006], ["In", 0.7166, 0.5234, 0.9849], ["O", 0.348, 0.5205, 0.7256], ["O", 0.8763, 0.7128, 0.6862], ["O", 0.6838, 0.481, 0.8277], ["O", 0.3992, 0.3564, 0.5063], ["Hf", 0.4485, 0.8097, 0.6334], ["Hf", 0.6797, 0.2262, 0.9206], ["Hf", 0.1874, 0.7348, 0.6191], ["O", 0.4503, 0.854, 0.7334], ["O", 0.7315, 0.6602, 0.5351], ["O", 0.623, 0.2397, 0.7963], ["O", 0.1421, 0.6289, 0.8524], ["Hf", 0.3348, 0.1274, 0.8484], ["O", 0.7405, 0.1021, 0.9538], ["Hf", 0.9097, 0.8971, 0.9264], ["O", 0.3396, 0.6991, 0.7835], ["O", 0.0885, 0.3462, 0.5461], ["O", 0.1221, 0.1164, 0.9817], ["O", 0.6705, 0.8603, 0.6906], ["O", 0.7024, 0.0445, 0.6042], ["O", 0.2568, 0.7264, 0.9161], ["O", 0.8652, 0.6337, 0.8208], ["O", 0.2846, 0.2043, 0.9071], ["Hf", 0.3108, 0.4155, 0.7728], ["O", 0.6568, 0.3434, 0.7056], ["O", 0.8988, 0.8557, 0.5036], ["O", 0.1082, 0.8982, 0.6092], ["O", 0.0663, 0.2918, 0.9421], ["Hf", 0.38, 0.1183, 0.6488], ["O", 0.5271, 0.2306, 0.953], ["O", 0.7408, 0.6331, 0.6295], ["O", 0.7937, 0.2507, 0.6051], ["O", 0.8042, 0.0853, 0.6798], ["O", 0.1693, 0.2797, 0.6489], ["O", 0.4353, 0.0132, 0.8785], ["O", 0.063, 0.9879, 0.5273], ["Hf", 0.0951, 0.3952, 0.6836], ["O", 0.9389, 0.4671, 0.5873], ["O", 0.801, 0.2022, 0.5246], ["O", 0.5355, 0.75, 0.5853], ["Hf", 0.56, 0.2247, 0.7327], ["O", 0.4631, 0.3429, 0.7654], ["Hf", 0.1172, 0.4033, 0.8942], ["Hf", 0.7983, 0.4471, 0.8821], ["Hf", 0.7068, 0.6221, 0.7911], ["O", 0.7701, 0.8959, 0.8887], ["O", 0.5679, 0.3806, 0.8921], ["Hf", 0.6243, 0.6137, 0.5783], ["O", 0.8922, 0.9413, 0.597], ["Hf", 0.4138, 0.6732, 0.7207], ["Hf", 0.1897, 0.239, 0.586], ["O", 0.313, 0.8506, 0.5995], ["Hf", 0.0668, 0.998, 0.7979], ["O", 0.2121, 0.9469, 0.7688], ["O", 0.6524, 0.1158, 0.8693], ["O", 0.0054, 0.1847, 0.5856], ["Hf", 0.9139, 0.5735, 0.6396], ["Hf", 0.6025, 0.6861, 0.9045], ["Hf", 0.0769, 0.2864, 0.7968], ["O", 0.7901, 0.2788, 0.8629], ["Hf", 0.8294, 0.394, 0.7207], ["Hf", 0.5411, 0.3757, 0.8257], ["O", 0.388, 0.0569, 0.7905], ["O", 0.7393, 0.5815, 0.9178], ["O", 0.9844, 0.0324, 0.9074], ["O", 0.4599, 0.6274, 0.8862], ["O", 0.583, 0.2798, 0.5745], ["Hf", 0.6265, 0.8867, 0.7574], ["O", 0.5428, 0.8462, 0.9105], ["O", 0.5849, 0.6919, 0.7521], ["Hf", 0.4043, 0.3324, 0.9136], ["Hf", 0.3578, 0.8747, 0.9135], ["O", 0.106, 0.53, 0.6397], ["O", 0.0513, 0.6535, 0.7614], ["O", 0.0323, 0.7862, 0.9595], ["O", 0.284, 0.4442, 0.8982], ["O", 0.3933, 0.1929, 0.7099], ["Hf", 0.6478, 0.0224, 0.6658], ["O", 0.587, 0.6728, 0.9715], ["O", 0.5337, 0.6802, 0.6708], ["O", 0.0807, 0.2543, 0.8615], ["O", 0.1015, 0.1442, 0.7532], ["O", 0.3797, 0.24, 0.6051], ["O", 0.0071, 0.6937, 0.5989], ["O", 0.9967, 0.9601, 0.7297], ["O", 0.1539, 0.4332, 0.821], ["Hf", 0.8851, 0.0962, 0.6186], ["Hf", 0.2753, 0.1145, 0.7476], ["O", 0.9406, 0.1212, 0.8014], ["Hf", 0.7007, 0.6869, 0.691], ["O", 0.3523, 0.9383, 0.5117], ["O", 0.1553, 0.8003, 0.542], ["Hf", 0.4384, 0.3821, 0.572], ["O", 0.5288, 0.8905, 0.8112], ["O", 0.5712, 0.1836, 0.6617], ["O", 0.5225, 0.517, 0.5354], ["Hf", 0.6065, 0.9537, 0.8643], ["O", 0.0999, 0.7995, 0.6846], ["O", 0.0113, 0.0902, 0.6635], ["O", 0.2595, 0.2413, 0.7955], ["O", 0.9804, 0.8557, 0.802], ["O", 0.3194, 0.726, 0.6677], ["Hf", 0.9293, 0.1285, 0.7235], ["O", 0.8592, 0.8823, 0.9895], ["O", 0.9487, 0.405, 0.784], ["O", 0.9658, 0.4815, 0.8765], ["O", 0.1722, 0.0525, 0.8478], ["O", 0.9554, 0.7746, 0.8834], ["Hf", 0.6613, 0.3357, 0.6373], ["O", 0.2396, 0.0719, 0.6106], ["Hf", 0.228, 0.9687, 0.5534], ["O", 0.7944, 0.4318, 0.6559], ["O", 0.0896, 0.5687, 0.5094], ["O", 0.3908, 0.8526, 0.978], ["Hf", 0.3625, 0.8735, 0.7891], ["O", 0.2458, 0.6231, 0.5785], ["Hf", 0.8377, 0.8103, 0.8339], ["O", 0.558, 0.4615, 0.6157], ["O", 0.4014, 0.4948, 0.8208], ["O", 0.6751, 0.7314, 0.8446], ["Hf", 0.1204, 0.9657, 0.6684], ["O", 0.4838, 0.9784, 0.6435], ["O", 0.7697, 0.3702, 0.9402], ["Hf", 0.6644, 0.1455, 0.555], ["O", 0.4319, 0.2633, 0.8519], ["O", 0.9576, 0.5002, 0.6972], ["Hf", 0.9789, 0.7802, 0.7307], ["O", 0.5677, 0.0639, 0.5159], ["O", 0.2348, 0.9821, 0.9314], ["Hf", 0.0194, 0.5534, 0.8095], ["O", 0.8981, 0.3924, 0.4967], ["O", 0.3327, 0.8167, 0.8505], ["O", 0.2377, 0.1466, 0.5322], ["Hf", 0.3215, 0.6405, 0.8493], ["O", 0.2668, 0.0274, 0.6903], ["O", 0.7515, 0.5508, 0.7345], ["O", 0.1616, 0.375, 0.7414], ["Hf", 0.1246, 0.1256, 0.9133], ["Hf", 0.1258, 0.5062, 0.5722], ["O", 0.7784, 0.7838, 0.7659], ["O", 0.2677, 0.4034, 0.5796], ["Hf", 0.0984, 0.6824, 0.9138], ["O", 0.1174, 0.5353, 0.9453], ["O", 0.8037, 0.2241, 0.753], ["O", 0.6086, 0.0504, 0.7326], ["O", 0.9622, 0.2865, 0.7005], ["Hf", 0.9865, 0.8414, 0.5624], ["Hf", 0.7664, 0.1584, 0.8159], ["O", 0.3698, 0.3682, 0.9791], ["O", 0.733, 0.9739, 0.8097], ["Hf", 0.9191, 0.3159, 0.5574]]}, "structure_after_r2scan": {"lattice_angstrom": [[11.771, 0.0, 0.0], [0.0, 11.771, 0.0], [0.0, 0.0, 30.869]], "sites_fractional": [["Al", 0.9919, 0.9613, 0.4769], ["In", 0.2733, 0.2435, 0.4771], ["Al", 0.002, 0.4846, 0.4745], ["In", 0.2075, 0.7037, 0.4846], ["Al", 0.4736, 0.9888, 0.4839], ["In", 0.7917, 0.2734, 0.4621], ["Al", 0.4799, 0.4706, 0.4826], ["In", 0.765, 0.7465, 0.4784], ["As", 0.1227, 0.3591, 0.4301], ["As", 0.3938, 0.117, 0.4268], ["As", 0.1185, 0.8557, 0.4276], ["As", 0.3788, 0.6172, 0.4379], ["As", 0.6145, 0.3744, 0.4308], ["As", 0.8996, 0.1088, 0.4266], ["As", 0.6064, 0.8638, 0.4365], ["As", 0.8915, 0.6201, 0.4282], ["Al", 0.004, 0.2454, 0.3804], ["In", 0.247, 0.9956, 0.3825], ["Al", 0.9982, 0.7475, 0.3798], ["In", 0.2491, 0.4976, 0.3831], ["Al", 0.5013, 0.2484, 0.3812], ["In", 0.7406, 0.9912, 0.3841], ["Al", 0.4963, 0.7456, 0.3848], ["In", 0.7491, 0.502, 0.3815], ["As", 0.1142, 0.125, 0.3337], ["As", 0.3858, 0.375, 0.3337], ["As", 0.1142, 0.625, 0.3337], ["As", 0.3858, 0.875, 0.3337], ["As", 0.6142, 0.125, 0.3337], ["As", 0.8858, 0.375, 0.3337], ["As", 0.6142, 0.625, 0.3337], ["As", 0.8858, 0.875, 0.3337], ["Al", 0.0, 0.0, 0.286], ["In", 0.25, 0.25, 0.286], ["Al", 0.0, 0.5, 0.286], ["In", 0.25, 0.75, 0.286], ["Al", 0.5, 0.0, 0.286], ["In", 0.75, 0.25, 0.286], ["Al", 0.5, 0.5, 0.286], ["In", 0.75, 0.75, 0.286], ["As", 0.1142, 0.375, 0.2383], ["As", 0.3858, 0.125, 0.2383], ["As", 0.1142, 0.875, 0.2383], ["As", 0.3858, 0.625, 0.2383], ["As", 0.6142, 0.375, 0.2383], ["As", 0.8858, 0.125, 0.2383], ["As", 0.6142, 0.875, 0.2383], ["As", 0.8858, 0.625, 0.2383], ["Al", 0.0, 0.25, 0.1907], ["In", 0.25, 0.0, 0.1907], ["Al", 0.0, 0.75, 0.1907], ["In", 0.25, 0.5, 0.1907], ["Al", 0.5, 0.25, 0.1907], ["In", 0.75, 0.0, 0.1907], ["Al", 0.5, 0.75, 0.1907], ["In", 0.75, 0.5, 0.1907], ["As", 0.1142, 0.125, 0.143], ["As", 0.3858, 0.375, 0.143], ["As", 0.1142, 0.625, 0.143], ["As", 0.3858, 0.875, 0.143], ["As", 0.6142, 0.125, 0.143], ["As", 0.8858, 0.375, 0.143], ["As", 0.6142, 0.625, 0.143], ["As", 0.8858, 0.875, 0.143], ["Al", 0.9955, 0.0109, 0.0963], ["In", 0.2486, 0.2511, 0.0948], ["Al", 0.9923, 0.5048, 0.0935], ["In", 0.2486, 0.75, 0.0959], ["Al", 0.4953, 0.0057, 0.0957], ["In", 0.7459, 0.2597, 0.0931], ["Al", 0.4955, 0.5047, 0.0937], ["In", 0.7473, 0.7508, 0.0938], ["As", 0.1139, 0.3829, 0.0476], ["As", 0.3839, 0.1272, 0.0452], ["As", 0.114, 0.8848, 0.053], ["As", 0.3794, 0.6297, 0.0451], ["As", 0.6114, 0.3911, 0.0426], ["As", 0.8996, 0.1493, 0.0474], ["As", 0.6092, 0.8845, 0.0493], ["As", 0.8745, 0.6231, 0.0406], ["Al", 0.0475, 0.244, 0.9948], ["In", 0.2461, 0.9962, 0.9996], ["Al", 0.9662, 0.7947, 0.0105], ["In", 0.2441, 0.5019, 0.9966], ["Al", 0.4681, 0.2823, 0.0014], ["In", 0.7498, 0.0216, 0.0113], ["Al", 0.4931, 0.7641, 0.0005], ["In", 0.7184, 0.5278, 0.9838], ["O", 0.3517, 0.5233, 0.725], ["O", 0.8762, 0.7199, 0.6849], ["O", 0.687, 0.4843, 0.826], ["O", 0.4011, 0.356, 0.5051], ["Hf", 0.4452, 0.8109, 0.6334], ["Hf", 0.6785, 0.2354, 0.9206], ["Hf", 0.1842, 0.7268, 0.6224], ["O", 0.4479, 0.8574, 0.7338], ["O", 0.7295, 0.6611, 0.5346], ["O", 0.6262, 0.2444, 0.7952], ["O", 0.1408, 0.6358, 0.8521], ["Hf", 0.336, 0.1343, 0.8485], ["O", 0.7365, 0.1134, 0.955], ["Hf", 0.9109, 0.8999, 0.9267], ["O", 0.3399, 0.7014, 0.7839], ["O", 0.0904, 0.3453, 0.5447], ["O", 0.121, 0.1217, 0.9803], ["O", 0.6722, 0.8651, 0.691], ["O", 0.703, 0.0455, 0.6041], ["O", 0.2559, 0.7324, 0.9161], ["O", 0.8659, 0.6357, 0.8211], ["O", 0.2799, 0.2217, 0.9047], ["Hf", 0.3117, 0.4195, 0.7722], ["O", 0.6603, 0.3413, 0.7045], ["O", 0.8994, 0.8567, 0.5005], ["O", 0.1098, 0.8909, 0.6034], ["O", 0.0645, 0.2977, 0.9412], ["Hf", 0.3855, 0.1227, 0.6495], ["O", 0.5229, 0.2402, 0.9507], ["O", 0.7389, 0.638, 0.6287], ["O", 0.7945, 0.2523, 0.6042], ["O", 0.8032, 0.0912, 0.6786], ["O", 0.1652, 0.2867, 0.6463], ["O", 0.4368, 0.0199, 0.8779], ["O", 0.0625, 0.9933, 0.5251], ["Hf", 0.0963, 0.4026, 0.6823], ["O", 0.9472, 0.4647, 0.589], ["O", 0.803, 0.2015, 0.5244], ["O", 0.5305, 0.7515, 0.5847], ["Hf", 0.5594, 0.2274, 0.7329], ["O", 0.4645, 0.3466, 0.7646], ["Hf", 0.1203, 0.4096, 0.8936], ["Hf", 0.801, 0.4553, 0.8807], ["Hf", 0.7094, 0.6264, 0.7907], ["O", 0.7713, 0.9005, 0.8887], ["O", 0.5671, 0.3925, 0.891], ["Hf", 0.6212, 0.6168, 0.5777], ["O", 0.895, 0.945, 0.5932], ["Hf", 0.4153, 0.6769, 0.7218], ["Hf", 0.1909, 0.2399, 0.5845], ["O", 0.3081, 0.8483, 0.6006], ["Hf", 0.0623, 0.0047, 0.7998], ["O", 0.2081, 0.9528, 0.7696], ["O", 0.6555, 0.1225, 0.8695], ["O", 0.0066, 0.184, 0.5858], ["Hf", 0.9087, 0.5794, 0.638], ["Hf", 0.6044, 0.6932, 0.9043], ["Hf", 0.0764, 0.2917, 0.7961], ["O", 0.7894, 0.2877, 0.8625], ["Hf", 0.8316, 0.398, 0.7194], ["Hf", 0.5432, 0.3807, 0.8245], ["O", 0.3855, 0.0614, 0.7905], ["O", 0.7426, 0.5893, 0.9163], ["O", 0.9871, 0.0336, 0.9062], ["O", 0.4625, 0.6336, 0.8863], ["O", 0.5817, 0.2769, 0.5739], ["Hf", 0.6273, 0.892, 0.7584], ["O", 0.5448, 0.8527, 0.9095], ["O", 0.5879, 0.6978, 0.7515], ["Hf", 0.4047, 0.3458, 0.9119], ["Hf", 0.3598, 0.88, 0.9131], ["O", 0.1165, 0.5444, 0.6397], ["O", 0.046, 0.6649, 0.76], ["O", 0.0339, 0.7913, 0.9599], ["O", 0.2872, 0.4617, 0.8943], ["O", 0.3925, 0.1975, 0.71], ["Hf", 0.6477, 0.0246, 0.6658], ["O", 0.5878, 0.6762, 0.9709], ["O", 0.5339, 0.6848, 0.6706], ["O", 0.0805, 0.2637, 0.8605], ["O", 0.0988, 0.1495, 0.7522], ["O", 0.3759, 0.239, 0.6037], ["O", 0.0028, 0.6936, 0.5968], ["O", 0.9698, 0.9684, 0.7384], ["O", 0.1565, 0.441, 0.8184], ["Hf", 0.8848, 0.0954, 0.618], ["Hf", 0.2722, 0.1175, 0.7477], ["O", 0.9441, 0.1352, 0.8055], ["Hf", 0.7008, 0.692, 0.6909], ["O", 0.3557, 0.9359, 0.5104], ["O", 0.1517, 0.8046, 0.5334], ["Hf", 0.44, 0.3818, 0.5708], ["O", 0.5274, 0.8974, 0.8109], ["O", 0.5668, 0.1848, 0.6608], ["O", 0.5221, 0.5179, 0.5343], ["Hf", 0.607, 0.9613, 0.8638], ["O", 0.0969, 0.8212, 0.6837], ["O", 0.0117, 0.0814, 0.6637], ["O", 0.2594, 0.2465, 0.7949], ["O", 0.9855, 0.8599, 0.8076], ["O", 0.3178, 0.7243, 0.6688], ["Hf", 0.9292, 0.1326, 0.7228], ["O", 0.8587, 0.8867, 0.9892], ["O", 0.9518, 0.4139, 0.7814], ["O", 0.9697, 0.4858, 0.8753], ["O", 0.1738, 0.0622, 0.848], ["O", 0.9521, 0.7728, 0.8854], ["Hf", 0.6622, 0.3366, 0.6365], ["O", 0.2366, 0.0689, 0.6103], ["Hf", 0.2274, 0.9644, 0.5502], ["O", 0.7919, 0.4366, 0.6542], ["O", 0.0923, 0.566, 0.508], ["O", 0.3926, 0.8552, 0.9771], ["Hf", 0.3598, 0.8768, 0.7897], ["O", 0.241, 0.631, 0.5762], ["Hf", 0.8399, 0.8121, 0.8351], ["O", 0.5591, 0.4619, 0.6143], ["O", 0.4056, 0.4992, 0.8195], ["O", 0.6747, 0.7357, 0.8433], ["Hf", 0.1361, 0.9765, 0.6579], ["O", 0.484, 0.9794, 0.6426], ["O", 0.7693, 0.3793, 0.9392], ["Hf", 0.6656, 0.1445, 0.5542], ["O", 0.4367, 0.268, 0.8516], ["O", 0.9576, 0.5057, 0.6943], ["Hf", 0.9756, 0.7937, 0.7294], ["O", 0.5716, 0.0636, 0.5142], ["O", 0.2398, 0.9926, 0.9299], ["Hf", 0.0221, 0.562, 0.8083], ["O", 0.8983, 0.3932, 0.4969], ["O", 0.3353, 0.8187, 0.8507], ["O", 0.24, 0.1449, 0.5316], ["Hf", 0.3222, 0.6402, 0.8506], ["O", 0.2718, 0.0325, 0.6898], ["O", 0.7521, 0.5546, 0.7333], ["O", 0.165, 0.3771, 0.7388], ["Hf", 0.1238, 0.1332, 0.9122], ["Hf", 0.1277, 0.5074, 0.5713], ["O", 0.7829, 0.788, 0.766], ["O", 0.2698, 0.4066, 0.5779], ["Hf", 0.0985, 0.6865, 0.9141], ["O", 0.1193, 0.5386, 0.945], ["O", 0.809, 0.2295, 0.753], ["O", 0.6077, 0.0541, 0.732], ["O", 0.9632, 0.2915, 0.6975], ["Hf", 0.9872, 0.8397, 0.5592], ["Hf", 0.7695, 0.165, 0.8166], ["O", 0.3672, 0.3765, 0.9774], ["O", 0.7316, 0.9805, 0.809], ["Hf", 0.922, 0.3154, 0.5575]]}, "definitions": "The barrier for holes is the channel's valence edge less the insulator's, and that for electrons is the insulator's conduction edge less the channel's. By our own rule, the glass's valence edge passes over one filled level for every 20 anions, which in oxides usually puts it 0.2 to 0.7 eV under the highest, and with nitrogen can put it further. Its conduction edge passes over up to as many empty levels that are spread over fewer than ten atoms.", "run_times": ["r²SCAN and HSE06 on the channel's crystal in our DFT code (8 atoms): 322 s on 16 vCPUs (Intel Xeon).", "melt, quench and vibrations of the glass with PET-MAD, 6 runs (99 atoms): 858 to 1,550 s each on 4 vCPUs (AMD EPYC, Intel Xeon).", "r²SCAN relaxation of the glass in our DFT code, 6 runs (99 atoms): 121 to 575 s each on 16 vCPUs (AMD EPYC, Intel Xeon).", "levels of the glass in our DFT code, once with HSE06 and twice with dielectric-dependent PBE0, 6 runs (99 atoms): 457 to 883 s each on 16 vCPUs (AMD EPYC, Intel Xeon).", "melt and quench of the insulator on the channel with PET-MAD, 10 runs (238 atoms): 552 to 1,368 s each on 16 vCPUs (AMD EPYC, Intel Xeon).", "r²SCAN relaxation of the stack in our DFT code, 10 runs (238 atoms): 371 to 813 s each on 16 vCPUs (AMD EPYC, Intel Xeon)."]}